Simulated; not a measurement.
{"formula": "C17H16Br2N2", "space_group": "P-1", "property": "electric field gradients and quadrupole couplings", "method": {"name": "r²SCAN+rVV10", "program": "dft", "known_error": "In our tests on 74 crystals, 83 quadrupole couplings of various elements lay typically 10% from the measured ones, and within 25% four times in five, though small ones can be far off."}, "notes": ["The gradients are for atoms at rest. Vzz is the tensor's principal value of largest size. A coupling is the size of eQVzz/h, for the isotope's tabulated quadrupole moment Q (Stone, IAEA, INDC(NDS)-0833, 2021). A site's number counts its element's sites in the structure's order.", "Our tests had no ²H, and no ¹⁴N in a molecule. Where water or a CH₃, NH₃ or NH₄ group turns, a measured coupling is an average, and can be far smaller.", "The remaining notes are on the crystal's structure and ground state.", "In a crystal of molecules, the gap in r²SCAN+rVV10 was typically 35 to 45% narrower than by G₀W₀ in our tests."], "caution": "Some of these results are doubtful; see the notes after them.", "values": {"sites": {"C1": {"Vzz_1e21_V_per_m2": -2.84, "asymmetry": 0.82}, "C2": {"Vzz_1e21_V_per_m2": 2.25, "asymmetry": 0.45}, "C3": {"Vzz_1e21_V_per_m2": 1.96, "asymmetry": 0.15}, "C4": {"Vzz_1e21_V_per_m2": -2.31, "asymmetry": 0.46}, "C5": {"Vzz_1e21_V_per_m2": 2.23, "asymmetry": 0.27}, "C6": {"Vzz_1e21_V_per_m2": -3.37, "asymmetry": 0.94}, "C7": {"Vzz_1e21_V_per_m2": 2.42, "asymmetry": 0.22}, "C8": {"Vzz_1e21_V_per_m2": 2.21, "asymmetry": 0.26}, "C9": {"Vzz_1e21_V_per_m2": -2.24, "asymmetry": 0.5}, "C10": {"Vzz_1e21_V_per_m2": 2.3, "asymmetry": 0.24}, "C11": {"Vzz_1e21_V_per_m2": 2.46, "asymmetry": 0.52}, "C12": {"Vzz_1e21_V_per_m2": 2.39, "asymmetry": 0.26}, "C13": {"Vzz_1e21_V_per_m2": 2.31, "asymmetry": 0.21}, "C14": {"Vzz_1e21_V_per_m2": 0.92, "asymmetry": 0.21}, "C15": {"Vzz_1e21_V_per_m2": 2.12, "asymmetry": 0.18}, "C16": {"Vzz_1e21_V_per_m2": 0.91, "asymmetry": 0.25}, "C17": {"Vzz_1e21_V_per_m2": -3.4, "asymmetry": 0.94}, "H1": {"Vzz_1e21_V_per_m2": 2.66, "asymmetry": 0.04, "isotope": "2H", "quadrupole_coupling_size_MHz": 0.184, "highest_NQR_line_MHz": 0.14}, "H2": {"Vzz_1e21_V_per_m2": 2.71, "asymmetry": 0.06, "isotope": "2H", "quadrupole_coupling_size_MHz": 0.187, "highest_NQR_line_MHz": 0.144}, "H3": {"Vzz_1e21_V_per_m2": 2.69, "asymmetry": 0.04, "isotope": "2H", "quadrupole_coupling_size_MHz": 0.186, "highest_NQR_line_MHz": 0.141}, "H4": {"Vzz_1e21_V_per_m2": 2.9, "asymmetry": 0.07, "isotope": "2H", "quadrupole_coupling_size_MHz": 0.201, "highest_NQR_line_MHz": 0.154}, "H5": {"Vzz_1e21_V_per_m2": 2.86, "asymmetry": 0.09, "isotope": "2H", "quadrupole_coupling_size_MHz": 0.198, "highest_NQR_line_MHz": 0.152}, "H6": {"Vzz_1e21_V_per_m2": 2.69, "asymmetry": 0.05, "isotope": "2H", "quadrupole_coupling_size_MHz": 0.186, "highest_NQR_line_MHz": 0.142}, "H7": {"Vzz_1e21_V_per_m2": 2.85, "asymmetry": 0.04, "isotope": "2H", "quadrupole_coupling_size_MHz": 0.197, "highest_NQR_line_MHz": 0.15}, "H8": {"Vzz_1e21_V_per_m2": 2.65, "asymmetry": 0.05, "isotope": "2H", "quadrupole_coupling_size_MHz": 0.183, "highest_NQR_line_MHz": 0.14}, "H9": {"Vzz_1e21_V_per_m2": 2.81, "asymmetry": 0.04, "isotope": "2H", "quadrupole_coupling_size_MHz": 0.194, "highest_NQR_line_MHz": 0.147}, "H10": {"Vzz_1e21_V_per_m2": 2.75, "asymmetry": 0.03, "isotope": "2H", "quadrupole_coupling_size_MHz": 0.19, "highest_NQR_line_MHz": 0.144}, "H11": {"Vzz_1e21_V_per_m2": 2.73, "asymmetry": 0.07, "isotope": "2H", "quadrupole_coupling_size_MHz": 0.189, "highest_NQR_line_MHz": 0.145}, "H12": {"Vzz_1e21_V_per_m2": 2.77, "asymmetry": 0.03, "isotope": "2H", "quadrupole_coupling_size_MHz": 0.191, "highest_NQR_line_MHz": 0.145}, "H13": {"Vzz_1e21_V_per_m2": 2.78, "asymmetry": 0.03, "isotope": "2H", "quadrupole_coupling_size_MHz": 0.192, "highest_NQR_line_MHz": 0.145}, "H14": {"Vzz_1e21_V_per_m2": 2.76, "asymmetry": 0.03, "isotope": "2H", "quadrupole_coupling_size_MHz": 0.191, "highest_NQR_line_MHz": 0.145}, "H15": {"Vzz_1e21_V_per_m2": 2.81, "asymmetry": 0.07, "isotope": "2H", "quadrupole_coupling_size_MHz": 0.194, "highest_NQR_line_MHz": 0.149}, "H16": {"Vzz_1e21_V_per_m2": 2.77, "asymmetry": 0.06, "isotope": "2H", "quadrupole_coupling_size_MHz": 0.191, "highest_NQR_line_MHz": 0.146}, "N1": {"Vzz_1e21_V_per_m2": -10.5, "asymmetry": 0.12, "isotope": "14N", "quadrupole_coupling_size_MHz": 5.18, "highest_NQR_line_MHz": 4.05}, "N2": {"Vzz_1e21_V_per_m2": -10.4, "asymmetry": 0.13, "isotope": "14N", "quadrupole_coupling_size_MHz": 5.16, "highest_NQR_line_MHz": 4.04}, "Br1": {"Vzz_1e21_V_per_m2": 72.0, "asymmetry": 0.12, "Vzz_axis": "towards a neighbouring C", "isotope": "79Br", "quadrupole_coupling_size_MHz": 537, "highest_NQR_line_MHz": 269}, "Br2": {"Vzz_1e21_V_per_m2": 72.1, "asymmetry": 0.13, "Vzz_axis": "towards a neighbouring C", "isotope": "79Br", "quadrupole_coupling_size_MHz": 539, "highest_NQR_line_MHz": 270}}}, "structure": {"cell": {"a": 6.77, "b": 9.824, "c": 11.941, "alpha": 99.58, "beta": 95.97, "gamma": 108.55}, "sites": [["C", "2i", 0.0022, 0.449, 0.3261], ["C", "2i", 0.0474, 0.3222, 0.6419], ["C", "2i", 0.0445, 0.6846, 0.1141], ["C", "2i", 0.0903, 0.6008, 0.1899], ["C", "2i", 0.1503, 0.7286, 0.4472], ["C", "2i", 0.1787, 0.7286, 0.0375], ["C", "2i", 0.2008, 0.8586, 0.5285], ["C", "2i", 0.2759, 0.5665, 0.1891], ["C", "2i", 0.2848, 0.6458, 0.4488], ["C", "2i", 0.3588, 0.6898, 0.0288], ["C", "2i", 0.3447, 0.495, 0.2813], ["C", "2i", 0.3847, 0.9148, 0.6102], ["C", "2i", 0.4027, 0.6088, 0.1074], ["C", "2i", 0.4295, 0.0525, 0.6983], ["C", "2i", 0.4754, 0.7018, 0.5266], ["C", "2i", 0.4985, 0.7342, 0.9426], ["C", "2i", 0.4783, 0.1658, 0.3965], ["H", "2i", 0.0305, 0.6542, 0.735], ["H", "2i", 0.0577, 0.231, 0.6807], ["H", "2i", 0.0954, 0.5702, 0.6073], ["H", "2i", 0.0954, 0.2846, 0.8838], ["H", "2i", 0.0925, 0.9199, 0.5283], ["H", "2i", 0.1869, 0.3584, 0.6008], ["H", "2i", 0.3029, 0.0977, 0.6864], ["H", "2i", 0.319, 0.379, 0.2474], ["H", "2i", 0.366, 0.3024, 0.0471], ["H", "2i", 0.4116, 0.6862, 0.8548], ["H", "2i", 0.4179, 0.3604, 0.4703], ["H", "2i", 0.4439, 0.032, 0.7856], ["H", "2i", 0.4219, 0.8641, 0.3067], ["H", "2i", 0.4424, 0.1467, 0.0489], ["H", "2i", 0.4542, 0.4192, 0.8929], ["H", "2i", 0.5135, 0.5489, 0.3135], ["N", "2i", 0.0508, 0.4446, 0.7321], ["N", "2i", 0.2261, 0.503, 0.3771], ["Br", "2i", 0.1127, 0.8515, 0.9427], ["Br", "2i", 0.215, 0.0913, 0.2928]], "relaxed_in": "r²SCAN+rVV10", "starting_structure": "a measured one from the Crystallography Open Database"}, "ground_state": {"method": "r²SCAN+rVV10", "program": "dft", "energy_above_hull_meV_per_atom": 248, "magnetic_order": "none"}, "notes_on_the_results": {"notes": ["By Löwdin's projections, Br1's p orbital along the axis of Vzz holds 1.22 electrons, and the two across it 1.94 each on average; Br2's p orbital along the axis of Vzz holds 1.23 electrons, and the two across it 1.94 each on average. These counts move charge from anions to cations, so they compare only between sites with like neighbours, and to about 0.03 electron. In our tests such counts followed large changes of a gradient, but not always those of about 10%.", "Where the asymmetry is near 1, Vzz's sign and axis say little.", "The remaining notes are on the crystal's structure and ground state.", "Its volume ends 5% smaller than in the measured structure from which it began. The calculation leaves out thermal and zero-point expansion."]}, "run_times": {"this_property": ["r²SCAN+rVV10 single point with electric field gradients (74 atoms, 72 k-points): 39 s on 16 vCPUs (Intel Xeon).", "r²SCAN+rVV10 single point (74 atoms, 72 k-points): 96 s on 16 vCPUs (Intel Xeon).", "Together these used 36 vCPU-minutes."]}}